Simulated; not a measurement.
{"formula": "Zn2SnSiP4", "space_group": "I-4", "property": "point defect", "of": {"defect": "interstitial H"}, "method": {"name": "HSE06 supercell at one k-point, with the atoms held where r²SCAN left them after a search in PBEsol, and corrected for its size", "program": "VASP 6.6.1, with our DFT code for the band gap and the permittivities, and pydefect 0.10.1 for the correction", "known_error": "Hydrogen's levels were 0.09 eV from measured ones on average in eight semiconductors."}, "notes": ["Charges from +1 to −1 were calculated, in a supercell of 48 atoms whose images lie 10.3 Å apart. There, at one mean-value k-point, away from Γ, VASP relaxed ten defect structures with PBEsol, and then, with r²SCAN, the best at each charge that the defect held. A relaxation stops, often at its first step in the second functional, once it is predicted to gain under 4 meV more in the first or 8 meV in the second, and that gain is counted. One that runs out of steps may have up to 50 meV left. The size correction (after Kumagai and Oba) uses a static permittivity of 12.1.", "Only its likeliest places were calculated, so a lower one may have been missed. Only the nearest neighbours are listed, so longer bonds may be left out.", "The remaining notes are on the crystal's structure and ground state.", "The gap in r²SCAN is typically 20 to 30% too narrow, by our tests."], "structure": {"cell": {"a": 5.512, "c": 10.9}, "sites": [["Zn", "2a", 0, 0, 0], ["Zn", "2c", 0, 0.5, 0.25], ["Sn", "2b", 0, 0, 0.5], ["Si", "2d", 0, 0.5, 0.75], ["P", "8g", 0.2284, 0.2482, 0.8667]], "relaxed_in": "r²SCAN", "starting_structure": "a calculated one from the Open Quantum Materials Database"}, "values": {"host_band_gap_eV": 1.95, "stable_charges": [1, -1], "transition_levels": [{"charges": "+1/-1", "above_valence_band_eV": 1.33, "below_conduction_band_eV": 0.62}]}, "ground_state": {"method": "r²SCAN", "program": "our DFT code", "energy_above_hull_meV_per_atom": 9, "magnetic_order": "none"}, "notes_on_the_results": {"notes": ["VASP then ran HSE06 on two of the defect's structures and on the perfect cell, with the atoms held. Those are the states that were stable in r²SCAN or might become so, and the hybrid hasn't tested any other charge. The valence-band top is the perfect cell's highest level, moved by r²SCAN's step from its k-point to the true top, and the gap of 1.9 eV is HSE06's by our DFT code. These values leave out spin–orbit coupling, which narrows the ground state's gap by 0.02 eV.", "As the Fermi level rises through the gap, the defect's charge goes from +1 to −1. (+1/−1) lies 1.33 eV above the valence-band top and 0.62 eV below the conduction-band bottom. It takes more than one electron at once (negative U), and there the charge 0 lies 0.58 eV higher by a hydrogen-like estimate.", "Counting from the valence-band top, the study from r²SCAN's energies, in the same gap, has (+1/−1) at 1.28 eV.", "At a charge of +1, it has 1 P at 1.42 Å. At a charge of −1, it has 1 Si at 1.56 Å."]}, "run_times": {"this_property": ["Our DFT code, r²SCAN single point (8 atoms, 4×4×4 k-mesh): 6 s on 4 vCPUs (Intel Xeon 6975P-C).", "Our DFT code, HSE06 single point with band energies (8 atoms, 5×5×5 k-mesh, bands at 6 k-points): 51 s on 16 vCPUs (AMD EPYC).", "Our DFT code, r²SCAN single point with band energies (8 atoms, 128 k-points, bands at 4 k-points): 5 s on 4 vCPUs (Intel Xeon 6975P-C).", "Our DFT code, r²SCAN DFPT Γ-point phonons, permittivity and Born charges with their ground state (8 atoms, 5×5×5 k-mesh, further k-points of its own for the field's response): 18 s on 16 vCPUs (AMD EPYC).", "pydefect, finite-size charge corrections, 12 runs: 2 to 3 s each on 4 vCPUs, summing to 26 s.", "Its runs, timed or not, include those on the perfect crystal, and the semilocal search for the defect's structures."]}}